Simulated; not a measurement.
{"formula": "AuAlSe2", "space_group": "P4_2/m", "property": "band gap", "method": {"name": "HSE06, without phonons or spin–orbit coupling, but for the values that name the coupling", "program": "our DFT code", "known_error": "In our tests on 150 semiconductors to which it gave 1 to 4 eV, HSE06 missed the measured gap by 0.3 eV on average, and was up to about 1 eV too narrow in ionic ones."}, "notes": ["HSE06's band edges were sought on its k-mesh, at points where the ground state's bands lie at or near their edges, and where its own levels pointed to a narrower gap. So a place that symmetry doesn't fix is usually taken from those bands, and is only rough.", "The change that spin–orbit coupling makes to the gap is from HSE06 made self-consistent with it.", "In our tests on 16 gaps under 4 eV, HSE06 with the coupling was 0.2 eV narrower than measured on average, and it can be 1 eV narrower in an ionic crystal.", "Coordinates of k are in the reciprocal axes of the conventional cell."], "caution": "The crystal's structure or ground state is in some doubt; see the notes after the results.", "structure": {"cell": {"a": 5.921, "c": 6.271}, "sites": [["Au", "2c", 0, 0.5, 0], ["Al", "2e", 0, 0, 0.25], ["Se", "4j", 0.2571, 0.18, 0]], "relaxed_in": "r²SCAN+rVV10", "starting_structure": "a calculated one from the Open Quantum Materials Database"}, "values": {"band_gap_eV": 3.4, "gap_type": "indirect", "valence_top_at": "R", "conduction_bottom_at": "near k = (0.05, 0.15, 0)", "least_direct_gap_eV": 3.92, "least_direct_gap_at": "near k = (0.09, 0.19, 0.28)", "band_gap_with_spin_orbit_eV": 3.31, "least_direct_gap_with_spin_orbit_eV": 3.81}, "ground_state": {"method": "r²SCAN+rVV10", "program": "our DFT code", "energy_above_hull_meV_per_atom": 66, "band_gap_eV": 2.85, "band_gap_with_spin_orbit_eV": 2.74, "magnetic_order": "none"}, "repeats": [{"of": "relaxation and ground state", "report": ["VASP relaxed AuAlSe₂ again in r²SCAN+rVV10, from our DFT code's structure but with its own starting spins, with VASP's own PAW files and energies of the elements. Our DFT code's values are in brackets.", "It has space group P4_2/m, with a = 5.931 Å (5.921 Å), c = 6.266 Å (6.271 Å), and no atom shifted by more than 0.005 Å within the cell.", "Formation energy: −0.585 eV per atom (−0.579).", "Volume: 27.55 Å³ per atom (27.48).", "Gap in HSE06: 3.42 eV (3.40).", "Gap in r²SCAN+rVV10: 2.86 eV (2.85).", "For the gap, VASP ran HSE06 on a coarse k-mesh. Its gap is corrected by the change in our DFT code's from that mesh to the ground state's, which is under 0.01 eV."], "run_times": {"this_calculation": ["The learned potential PET-OMat, finite-difference Hessian to precondition DFT's relaxation (8 atoms): 9 s on 4 vCPUs (AMD EPYC)."]}}], "notes_on_the_results": {"notes": ["The remaining notes are on the crystal's structure and ground state.", "Another structure of this formula, one built by analogy with a form of AuAlTe₂, in space group Ibam, lies 65 meV per atom below the crystal."]}, "run_times": {"this_property": ["Our DFT code, HSE06 single point with band energies, 2 runs (8 atoms): 16 s (3×3×3 k-mesh, bands at 3 k-points) and 20 s (54 k-points, bands at 6 k-points) on 16 vCPUs (AMD EPYC).", "Our DFT code, HSE06+SOC single point with band energies (8 atoms, 3×3×3 k-mesh, bands at 3 k-points): 1.9 min on 16 vCPUs (AMD EPYC).", "Together these used 40 vCPU-minutes."]}}